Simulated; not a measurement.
{"formula": "NpO(AsO4)", "space_group": "C2/c", "property": "relaxed structure and formation energy", "method": {"name": "r²SCAN", "program": "dft", "known_error": "On compounds of Pa to Cm in our tests, with or without rVV10, it missed over 50 measured formation enthalpies by 0.07 to 0.08 eV per atom and 147 volumes by 2.2% on average."}, "notes": ["A learned potential took the relaxation's first steps, and DFT finished it. No distortion of lower symmetry was looked for, except any that an order of spins or orbitals brings, so the crystal may be unstable against one.", "The values with spin–orbit coupling rest on a further run, with no atom moved and the spins started along c. All the others leave it out. With Pa to Cm we haven't tested the coupling's effect on the formation energy against measurement, and it can differ much between functionals and between programs.", "The hull is built from a list of measured and predicted phases of these elements, in the same method. Most of those were relaxed by a learned potential and then loosely by DFT, which in a few left the potential's cell as it was.", "In our tests the cohesive energies of Th to Cm missed by up to 1 eV per atom.", "A label such as O1 counts that element's sites, in the structure's order.", "The formation energy is relative to α-Np, black As (not its usual form) and O₂ molecules.", "Our list of phases has no other structure of this formula, so none was compared.", "A partly filled 5f shell has several states in r²SCAN, and a calculation can end in one that is up to 0.1 eV per atom above the lowest, with another gap and another ranking of the magnetic orders.", "The moments on neptunium are the spins alone, without the orbital moment, which opposes the spin and is usually as large or larger. The real moments on neptunium, and their order, may be quite different, or they may vanish.", "Neptunium has no stable isotope, so this crystal is radioactive.", "Its gap is called direct or indirect in the zone of the magnetic cell, which is twice as large as the crystal's primitive cell and folds its bands. r²SCAN puts the filled 5f levels of neptunium too high and the empty ones too low, so the real gap may be much wider than r²SCAN's, as it was by 1.5 to 2 eV in our tests of three dioxides.", "With spin–orbit coupling a gap in r²SCAN is usually too narrow, so it needn't be nearer the real one than the gap without.", "r²SCAN can choose the wrong magnetic order, or give one to a crystal that really has none."], "values": {"formation_energy_eV_per_atom": -2.292, "energy_above_hull_meV_per_atom": 0, "cohesive_energy_eV_per_atom": 5.35, "band_gap_eV": 1.15, "gap_is_direct": true, "least_direct_gap_eV": 1.15, "density_g_per_cm3": 5.79, "volume_Å3_per_atom": 16.05, "magnetic_order": "antiferromagnetic", "kind_of_order_is_decided_in_this_method": true, "net_moment_μB_per_formula_unit": 0.0, "formation_energy_with_spin_orbit_eV_per_atom": -2.311, "band_gap_with_spin_orbit_eV": 0.76, "dimensions_of_bonding": 3, "is_polar": false, "nearest_neighbours_Å": {"As–O": 1.68, "Np–O": 2.05}, "neighbours": {"Np": "6 O (2 at 2.05, 2 at 2.17 and 2 at 2.19 Å) [NpO₆ octahedron, angles 86 to 94°]", "As": "4 O (2 at 1.68 and 2 at 1.70 Å) [AsO₄ tetrahedron]", "O1": "2 Np at 2.05 Å (155° apart)", "O2": "1 As at 1.70 Å and 1 Np at 2.17 Å", "O3": "1 As at 1.68 Å and 1 Np at 2.19 Å"}, "lowest_mixture_of_other_formulas": [{"formula": "Np2O5", "space_group": "C2/c", "share_of_atoms": 0.5, "formation_energy_eV_per_atom": -3.315, "structure_is_from": "the Materials Project"}, {"formula": "As2O5", "space_group": "P2_12_12_1", "share_of_atoms": 0.5, "formation_energy_eV_per_atom": -1.209, "structure_is_from": "the Materials Project"}], "energy_above_that_mixture_meV_per_atom": -30}, "structure": {"cell": {"a": 8.258, "b": 7.882, "c": 8.01, "beta": 120.48}, "sites": [["Np", "4a", 0, 0, 0], ["As", "4e", 0, 0.3877, 0.25], ["O", "4e", 0, 0.944, 0.25], ["O", "8f", -0.0123, 0.2638, 0.0708], ["O", "8f", 0.1922, 0.5105, 0.3427]], "relaxed_in": "r²SCAN", "before_relaxation": {"source": "a calculated one from the Alexandria database", "space_group": "C2/c", "cell": {"a": 8.173, "b": 8.33, "c": 8.058, "beta": 119}, "sites": [["Np", "4a", 0, 0, 0], ["As", "4e", 0, 0.3705, 0.25], ["O", "4e", 0, 0.9478, 0.25], ["O", "8f", 0.0052, 0.2511, 0.0768], ["O", "8f", 0.1939, 0.491, 0.3514]]}}, "notes_on_the_results": {"notes": ["Through its 6 O, Np shares corners with 2 Np (Np–O–Np 155°) and 4 As. Through its 4 O, As shares corners with 4 Np."]}, "run_times": {"relaxation_and_ground_state": ["The learned potential PET-OMat, first guess at the structure, which DFT may not use (14 atoms): 11 s on 4 vCPUs (AMD EPYC).", "r²SCAN single point, 3 runs (14 atoms): from 22 s (75 k-points, light settings) to 57 s (36 k-points, spin-polarised) on 4 vCPUs (Intel Xeon), summing to 2.2 min.", "r²SCAN single point, 23 runs (spin-polarised): from 10 s (14 atoms, 100 k-points, light settings) to 2.9 min (56 atoms, 24 k-points, light settings) on 16 vCPUs, summing to 15 min.", "r²SCAN relaxation, 2 runs (14 atoms, spin-polarised): 24 s (75 k-points, 2 steps) and 99 s (100 k-points, 12 steps) on 16 vCPUs (AMD EPYC).", "r²SCAN single point with band energies, 3 runs (28 atoms, spin-polarised): from 29 s (16 k-points, bands at 14 k-points) to 46 s (96 k-points, bands at 73 k-points) on 16 vCPUs, summing to 1.9 min.", "r²SCAN+SOC single point with band energies, 2 runs (28 atoms, 16 k-points): 6.0 min (bands at 14 k-points) and 50 min (with a search for the band edges over many further k-points) on 16 vCPUs (Intel Xeon).", "Together these used 20 vCPU-hours."]}}